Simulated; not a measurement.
{"formula": "Tl2Y2ZrSe6", "space_group": "C2/m", "property": "orbital make-up of the electronic states", "method": {"name": "r²SCAN+rVV10, with Löwdin's projections of the states", "program": "our DFT code", "known_error": "In our tests on 61 crystals, our DFT code and VASP agreed within 0.05 eV on a centre and 1 point on a share nine times in ten, but another choice of orbitals often changes a share by 10 to 60% of itself, and typically moves a centre by 0.1 eV, or by 0.3 for an early metal's d and 0.7 for a metal's p."}, "notes": ["Our DFT code projects the states on free atoms' orbitals, made orthogonal by Löwdin's method, and our own script averages over energy, so counts and shares are approximate.", "A shell's centre is the mean energy of the middle 80% of its filled states, over all its element's atoms, and its marks are the means around their 10% and 90% points. Its count includes its share of the bonds, so a formally empty shell has one too.", "Energies are from the valence-band top, and states are counted down to −17 eV. A shell may have gaps between its marks, so its centre is a mean and needn't be a level. Weight in a distant band can pull a mark far out, and the centre too.", "The shares of the highest filled and the lowest empty state are means over any states that are degenerate with them. Those within 0.3 eV can differ, since a flatter band nearby can outweigh that state.", "The rest of the states lies in shells that aren't named, such as most elements' outer s, or in no orbital, as between the atoms. Most metals' empty p shells aren't projected on, so their neighbours' counts and shares take in part of that weight.", "The d shell of Y is wide enough to take in part of the neighbours' states, so its weight in the filled states can be too high.", "These states are calculated without spin–orbit coupling, which would split Se 4p and Tl 6p.", "The remaining notes are on the crystal's structure and ground state.", "Without spin–orbit coupling, a narrow gap in r²SCAN+rVV10 of a compound of Sb, Te, Hg or Tl can be too wide as well as too narrow."], "structure": {"cell": {"a": 6.987, "b": 12.072, "c": 8.06, "beta": 107.29}, "sites": [["Tl", "4g", 0, 0.1699, 0], ["Y", "4h", 0, 0.3326, 0.5], ["Zr", "2c", 0, 0, 0.5], ["Se", "4i", 0.2482, 0, 0.2957], ["Se", "8j", 0.2299, 0.1581, 0.7036]], "relaxed_in": "r²SCAN+rVV10", "starting_structure": "a calculated one from the Alexandria database"}, "values": {"filled_shells": {"Tl 6s": {"electrons_per_atom": 1.9, "centre_eV": -4.68, "lower_mark_eV": -6.0, "upper_mark_eV": -1.3}, "Tl 6p": {"electrons_per_atom": 0.9, "centre_eV": null, "lower_mark_eV": null, "upper_mark_eV": -1.9}, "Y 4d": {"electrons_per_atom": 1.8, "centre_eV": null, "lower_mark_eV": null, "upper_mark_eV": -1.6}, "Zr 4d": {"electrons_per_atom": 2.6, "centre_eV": null, "lower_mark_eV": null, "upper_mark_eV": -1.8}, "Se 4p": {"electrons_per_atom": 4.6, "centre_eV": -2.47, "lower_mark_eV": -4.1, "upper_mark_eV": -1.2}}, "shares_within_0.3_eV_of_the_valence_band_top_percent": {"Se 4p": 74, "Tl 6s": 19, "Y 4d": 2, "Tl 6p": 2, "Zr 4d": 1, "the rest": 2}, "shares_within_0.3_eV_of_the_conduction_band_bottom_percent": {"Zr 4d": 52, "Y 4d": 26, "Se 4p": 12, "Tl 6p": 4, "the rest": 6}, "shares_of_the_highest_filled_state_percent": {"Se 4p": 75, "Tl 6s": 21, "Y 4d": 1, "Tl 6p": 1, "the rest": 2}, "shares_of_the_lowest_empty_state_percent": {"Zr 4d": 49, "Y 4d": 28, "Se 4p": 12, "Tl 6p": 4, "the rest": 8}}, "ground_state": {"method": "r²SCAN+rVV10", "program": "our DFT code", "energy_above_hull_meV_per_atom": 18, "magnetic_order": "none"}, "notes_on_the_results": {"notes": ["Part of Tl 6p lies far down, among the s bands, which pull its lower mark down to −12.7 eV, and can pull its centre too, which comes out at −4.89 eV, so neither is given as a value.", "Part of Y 4d lies far down, among the s bands, which pull its lower mark down to −11.6 eV, and can pull its centre too, which comes out at −3.44 eV, so neither is given as a value.", "Part of Zr 4d lies far down, among the s bands, which pull its lower mark down to −8.9 eV, and can pull its centre too, which comes out at −3.13 eV, so neither is given as a value."]}, "run_times": {"this_property": ["Our DFT code, r²SCAN+rVV10 single point with density of states (11 atoms, 100 k-points, 800-point k-mesh for the density of states): 61 s on 16 vCPUs (Intel Xeon)."]}}